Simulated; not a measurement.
{"formula": "CsLiCdP2O7", "space_group": "Pmc2_1", "property": "surface energy and band edges", "of": {"face": "(0 0 1)", "terminations": ["2 O, with 2 Cd at 1.02 Å, P2O2 (out of CsP2O2) at 1.37 Å and O at 1.83 Å beneath it as cut", "Cs (out of CsP2O2), with 2 O at 1.98 Å beneath it as cut"]}, "method": {"name": "r²SCAN on a slab", "program": "dft"}, "notes": ["The cut isn't flat, but goes round some atoms.", "The cut breaks 17.7 Cs–O (3.19 to 3.76 Å), 5.9 Cd–O (2.29 to 2.55 Å) and 3.0 Li–O (1.96 Å) bonds per nm², for the two new faces together.", "The slab's two sides differ, so its energy and stress are their means, and any pair of numbers is in the order of the terminations.", "The slab is bare and stoichiometric. A learned potential (PET-OMat) chose its cut.", "The remaining notes are on the crystal's structure and ground state.", "The gap in r²SCAN is typically 20 to 30% too narrow, by our tests."], "caution": "Some of these results are doubtful; see the notes after them.", "values": {"mean_surface_energy_J_per_m2": null, "ionisation_energy_eV": null, "electron_affinity_eV": null}, "structure": {"cell": {"a": 12.69, "b": 5.341, "c": 10.612}, "sites": [["Cs", "2a", 0, 0.0204, 0], ["Cs", "2b", 0.5, 0.4758, 0.2561], ["Li", "4c", 0.25, 0.479, 0.0134], ["Cd", "4c", 0.249, 0.0845, 0.7238], ["P", "4c", 0.1178, 0.4683, 0.2558], ["P", "4c", 0.3817, 0.0122, 0.498], ["O", "2a", 0, 0.4534, 0.8007], ["O", "2b", 0.5, 0.0637, 0.0414], ["O", "4c", 0.1202, 0.1848, 0.2571], ["O", "4c", 0.1379, 0.4106, 0.6278], ["O", "4c", 0.1894, 0.4064, 0.8527], ["O", "4c", 0.3123, 0.1735, 0.0694], ["O", "4c", 0.3594, 0.2746, 0.5469], ["O", "4c", 0.379, 0.0144, 0.8558]], "relaxed_in": "r²SCAN", "starting_structure": "a calculated one from the Materials Cloud three-dimensional crystals database, as copied in the data set Massive Atomic Diversity", "slab": {"atoms": 96, "thickness_A": 21.2, "surface_cell": {"a": 5.34, "b": 12.69, "gamma": 90.0}}}, "ground_state": {"method": "r²SCAN", "program": "dft", "energy_above_hull_meV_per_atom": 0, "magnetic_order": "none"}, "notes_on_the_results": {"notes": ["As cut, the slab has an electric field inside, from a polar cut or from charge that passes between its sides, and it wasn't relaxed. Another termination of this face needn't have one. Such a field tilts a slab's levels, and makes its energy depend on its thickness. So its figures are unreliable, and none is given as a value."], "on_the_method": {"known_error": "None applies, since it gives no value."}}, "run_times": {"this_property": ["The learned potential PET-OMat, first guess at the structure, which DFT may not use (48 atoms): 17 s on 4 vCPUs (AMD EPYC).", "The learned potential PET-OMat, screening and relaxations of candidate slabs, 8 runs: from 11 s (at most 128 atoms) to 24 min (at most 200 atoms, 9 faces) on 16 vCPUs, summing to 63 min.", "r²SCAN relaxation in a fixed cell, 8 runs (cell with vacuum): from 95 s (144 atoms, 2 k-points, 10 steps) to 7.9 min (240 atoms, 4 k-points, 10 steps) on 16 vCPUs, summing to 27 min.", "r²SCAN single point, 26 runs: from 20 s (48 atoms, 24 k-points) to 16 min (240 atoms, 22 k-points, cell with vacuum) on 16 vCPUs, summing to 75 min.", "r²SCAN single point, 3 runs (48 atoms, 20 k-points): 37 to 67 s each on 4 vCPUs, summing to 2.4 min.", "r²SCAN single point with band energies, 4 runs (240 atoms, 4 k-points, bands at 12 k-points, cell with vacuum): 5.7 to 8.1 min each on 16 vCPUs (AMD EPYC), summing to 28 min.", "r²SCAN single point with band energies, 2 runs (48 atoms, bands at 1 k-point): 23 s (8 k-points) and 31 s (12 k-points) on 4 vCPUs (AMD EPYC).", "HSE06 single point with band energies (48 atoms, 8 k-points, bands at 1 k-point): 31 s on 32 vCPUs (AMD EPYC).", "HSE06 single point, 4 runs (144 atoms, 2 k-points, cell with vacuum): 2.9 to 5.2 min each on 16 vCPUs, summing to 17 min.", "Together these used 57 vCPU-hours.", "These runs were for 9 cuts of its faces together."]}}